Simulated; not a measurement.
{"series": "Ions by the loss of NH3 from Cu(NH3)X, in the gas", "what_changes": "the ligand X", "about": "These values are gathered from the members' own records, and the series may have further members that aren't given here. A pair of members is compared in the methods that have both. The methods disagree on it if two put it in opposite orders, each by more than any stated margin, and it's otherwise too close to tell if one is within that margin. Signs are counted likewise. A percentage is null where the mean size is within the margin. Agreement between methods doesn't show that they're right.", "quantities": [{"quantity": "the threshold at 0 K of dissociative ionisation, in eV", "methods_and_checks": ["A threshold is the least energy that an electron has to bring for the parts at rest, with no barrier or resonance calculated, and a negative one means that the step gives out energy. Single points in PySCF, in a triple-zeta basis with diffuse functions (quadruple zeta for CCSD(T)), on ωB97X-D3(BJ) structures, with a shared spin–orbit shift and, unless the value is vertical, zero-point energy. A member may never have been made. Each ion has the lowest form that any start reached. Other isomers weren't searched for, and may lie lower. The check that follows covers only the members that are marked as within it. On 16 measured thresholds of dissociative ionisation (of halomethanes, three hydrides and three carbonyls), ωB97M-V is off by a mean of 0.25 eV (2.1%), which passes the limit of 3% that was set beforehand, as do its trends."], "members": [{"member": "e⁻ + CuCp(NH3) → CuCp⁺ + NH3 + 2 e⁻ (X = Cp)", "ωB97M-V": 8.92, "PBE0-D3(BJ)": 8.9, "r²SCAN-D4": 9.01, "B2GP-PLYP-D3(BJ)": 9.11, "CCSD(T)": 9.21}, {"member": "e⁻ + CuCl(NH3) → CuCl⁺ + NH3 + 2 e⁻ (X = Cl)", "ωB97M-V": 11.77, "PBE0-D3(BJ)": 11.73, "r²SCAN-D4": 11.79, "B2GP-PLYP-D3(BJ)": 11.98, "CCSD(T)": 12.05}, {"member": "e⁻ + Cu(acac)(NH3) → Cu(acac)⁺ + NH3 + 2 e⁻ (X = acac, acetylacetonato)", "note": "The double hybrid lies 0.75 eV outside the other functionals' range for this value. Either side may be wrong, as where one determinant describes a species badly.", "ωB97M-V": 8.89, "PBE0-D3(BJ)": 8.67, "r²SCAN-D4": 8.57, "B2GP-PLYP-D3(BJ)": 9.64}, {"member": "e⁻ + Cu(nacnac)(NH3) → Cu(nacnac)⁺ + NH3 + 2 e⁻ (X = nacnac, N,N'-dimethyl-2,4-pentanediiminato)", "note": "In the reference determinant of B2GP-PLYP-D3(BJ), Cu(nacnac)⁺ is a mixture of spins (⟨S²⟩ is 0.91, against 0.75 for a pure doublet), which makes B2GP-PLYP-D3(BJ) less sure.", "ωB97M-V": 7.38, "PBE0-D3(BJ)": 7.36, "r²SCAN-D4": 7.44, "B2GP-PLYP-D3(BJ)": 7.58}], "agreement": {"margin": 0.05, "all methods": {"on_each_member's_sign": {"agree": 4, "disagree": 0}, "on_each_pair's_order": {"agree": 5, "disagree": 1}}, "PBE0-D3(BJ) against ωB97M-V": {"on_each_member's_sign": {"agree": 4, "disagree": 0}, "on_each_pair's_order": {"agree": 5, "disagree": 0, "too_close_to_tell": 1}, "mean_difference": -0.075, "mean_absolute_difference_as_percent_of_the_mean_size": 0.8, "mean_absolute_difference_in_changes_between_members_as_percent_of_their_mean_size": 4.7}, "r²SCAN-D4 against ωB97M-V": {"on_each_member's_sign": {"agree": 4, "disagree": 0}, "on_each_pair's_order": {"agree": 5, "disagree": 0, "too_close_to_tell": 1}, "mean_difference": -0.0375, "mean_absolute_difference_as_percent_of_the_mean_size": 1.3, "mean_absolute_difference_in_changes_between_members_as_percent_of_their_mean_size": 9.6}, "B2GP-PLYP-D3(BJ) against ωB97M-V": {"on_each_member's_sign": {"agree": 4, "disagree": 0}, "on_each_pair's_order": {"agree": 5, "disagree": 0, "too_close_to_tell": 1}, "mean_difference": 0.338, "mean_absolute_difference_as_percent_of_the_mean_size": 3.7, "mean_absolute_difference_in_changes_between_members_as_percent_of_their_mean_size": 12.8}, "CCSD(T) against ωB97M-V": {"on_each_member's_sign": {"agree": 2, "disagree": 0}, "on_each_pair's_order": {"agree": 1, "disagree": 0}, "mean_difference": 0.285, "mean_absolute_difference_as_percent_of_the_mean_size": 2.8, "mean_absolute_difference_in_changes_between_members_as_percent_of_their_mean_size": 0.4}}}, {"quantity": "the threshold at 0 K of dissociative attachment, with the electron on what remains, in eV", "methods_and_checks": ["A threshold is the least energy that an electron has to bring for the parts at rest, with no barrier or resonance calculated, and a negative one means that the step gives out energy. Single points in PySCF, in a triple-zeta basis with diffuse functions (quadruple zeta for CCSD(T)), on ωB97X-D3(BJ) structures, with a shared spin–orbit shift and, unless the value is vertical, zero-point energy. A member may never have been made. Each ion has the lowest form that any start reached. Other isomers weren't searched for, and may lie lower. Thresholds of attachment aren't checked against measurements."], "members": [{"member": "e⁻ + CuCp(NH3) → CuCp⁻ + NH3 (X = Cp)", "note": "CuCp⁻ keeps 1 imaginary mode, of up to 67i cm⁻¹, which pushing the atoms that way didn't remove.", "ωB97M-V": 0.69, "PBE0-D3(BJ)": 0.59, "r²SCAN-D4": 0.6, "B2GP-PLYP-D3(BJ)": 0.72, "CCSD(T)": 0.82}, {"member": "e⁻ + CuCl(NH3) → CuCl⁻ + NH3 (X = Cl)", "ωB97M-V": 0.45, "PBE0-D3(BJ)": 0.39, "r²SCAN-D4": 0.4, "B2GP-PLYP-D3(BJ)": 0.53, "CCSD(T)": 0.59}, {"member": "e⁻ + Cu(acac)(NH3) → Cu(acac)⁻ + NH3 (X = acac, acetylacetonato)", "ωB97M-V": 0.86, "PBE0-D3(BJ)": 0.78, "r²SCAN-D4": 0.8, "B2GP-PLYP-D3(BJ)": 0.96}], "agreement": {"margin": 0.05, "all methods": {"on_each_member's_sign": {"agree": 3, "disagree": 0}, "on_each_pair's_order": {"agree": 3, "disagree": 0}}, "PBE0-D3(BJ) against ωB97M-V": {"on_each_member's_sign": {"agree": 3, "disagree": 0}, "on_each_pair's_order": {"agree": 3, "disagree": 0}, "mean_difference": -0.08, "mean_absolute_difference_as_percent_of_the_mean_size": 12.0, "mean_absolute_difference_in_changes_between_members_as_percent_of_their_mean_size": 9.8}, "r²SCAN-D4 against ωB97M-V": {"on_each_member's_sign": {"agree": 3, "disagree": 0}, "on_each_pair's_order": {"agree": 3, "disagree": 0}, "mean_difference": -0.0667, "mean_absolute_difference_as_percent_of_the_mean_size": 10.0, "mean_absolute_difference_in_changes_between_members_as_percent_of_their_mean_size": 9.8}, "B2GP-PLYP-D3(BJ) against ωB97M-V": {"on_each_member's_sign": {"agree": 3, "disagree": 0}, "on_each_pair's_order": {"agree": 3, "disagree": 0}, "mean_difference": 0.07, "mean_absolute_difference_as_percent_of_the_mean_size": 10.5, "mean_absolute_difference_in_changes_between_members_as_percent_of_their_mean_size": 17.1}, "CCSD(T) against ωB97M-V": {"on_each_member's_sign": {"agree": 2, "disagree": 0}, "on_each_pair's_order": {"agree": 1, "disagree": 0}, "mean_difference": 0.135, "mean_absolute_difference_as_percent_of_the_mean_size": 23.7, "mean_absolute_difference_in_changes_between_members_as_percent_of_their_mean_size": 4.2}}}]}